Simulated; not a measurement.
{"formula": "ErNbO4", "space_group": "C2/c", "property": "band gap", "method": {"name": "HSE06, without phonons or spin–orbit coupling", "program": "our DFT code"}, "notes": ["HSE06's band edges were sought on its k-mesh, at points where the ground state's bands lie at or near their edges, and where its own levels pointed to a narrower gap. So a place that symmetry doesn't fix is usually taken from those bands, and is only rough.", "Real 4f levels can lie within the gap, and absorb light below it.", "Coordinates of k are in the reciprocal axes of the conventional cell.", "The remaining notes are on the crystal's structure and ground state.", "Er is calculated as trivalent, with its 4f electrons held in the core, so their moment and levels are left out. Its PAW file is pslibrary's, regenerated with an added f projector that was set by agreement with VASP."], "structure": {"cell": {"a": 7.037, "b": 10.872, "c": 5.067, "beta": 132.05}, "sites": [["Er", "4e", 0, 0.1282, 0.25], ["Nb", "4e", 0, 0.6092, 0.25], ["O", "8f", 0.1633, 0.2884, 0.6624], ["O", "8f", 0.2508, 0.0322, 0.7951]], "relaxed_in": "r²SCAN", "starting_structure": "a calculated one from the Materials Project"}, "values": {"band_gap_eV": 5.23, "gap_type": "indirect", "valence_top_at": "Γ", "conduction_bottom_at": "near k = (0.1, 0, 0.4)", "least_direct_gap_eV": 5.39, "least_direct_gap_at": "near k = (0, 0.86, 0)"}, "ground_state": {"method": "r²SCAN", "program": "our DFT code", "energy_above_hull_meV_per_atom": 0, "band_gap_eV": 4.13, "magnetic_order_without_4f_moments": "none"}, "notes_on_the_results": {"on_the_method": {"known_error": "In our tests on 35 oxides of early transition metals to which it gave over 4 eV, HSE06's gap was always wider than the measured one, mostly an edge of absorption, by 1.0 eV on average."}}, "run_times": {"this_property": ["Our DFT code, HSE06 single point with band energies (12 atoms, 45 k-points, bands at 11 k-points): 2.1 min on 16 vCPUs (Intel Xeon)."]}}